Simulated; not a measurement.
{"formula": "CmZnAsO", "space_group": "P4/nmm", "property": "magnetic ordering temperature, exchange couplings and magnons", "method": {"name": "r²SCAN fit to collinear orders' energies, with a classical Monte Carlo", "program": "The DFT code and UppASD 6.0.2", "known_error": "Our tests had too few crystals with such spins to give its error."}, "notes": ["The couplings are from the energies of collinear orders, with the relaxed crystal held. 14 runs were made, in cells of up to 32 atoms. The k-meshes have 16 to 64 points.", "The Curie–Weiss temperature is much rougher than an ordering temperature, and can have the wrong sign where couplings compete.", "With the same couplings, quantum spins S would have mean-field and Curie–Weiss temperatures (S + 1)/S times as large as these classical ones.", "The remaining notes are on the crystal's structure and ground state.", "Nearly all the compounds of Cm from which the hull is built are copies of like elements' compounds, so a missing competing phase is likelier than usual.", "The gap in r²SCAN is typically 20 to 30% too narrow, by our tests.", "With spin–orbit coupling a gap in r²SCAN is usually too narrow, so it needn't be nearer the real one than the gap without.", "r²SCAN can choose the wrong magnetic order, or give one to a crystal that really has none."], "values": {"neel_temperature_K": null}, "structure": {"origin_choice": 2, "cell": {"a": 3.996, "c": 8.968}, "sites": [["Cm", "2c", 0.25, 0.25, 0.3684], ["Zn", "2a", 0.75, 0.25, 0], ["As", "2c", 0.25, 0.25, 0.8241], ["O", "2b", 0.75, 0.25, 0.5]], "relaxed_in": "r²SCAN", "starting_structure": "a calculated one, made by putting other elements into a structure from the Materials Project or the Crystallography Open Database, with its cell estimated from like compounds, by learned potentials and a fit to DFT's volumes"}, "ground_state": {"method": "r²SCAN", "program": "dft", "energy_above_hull_meV_per_atom": 0, "magnetic_order": "antiferromagnetic"}, "notes_on_the_results": {"notes": ["Because of the f moments of Cm, none of the figures below is given as a value.", "They are fitted to E = −Σ J e·e over pairs of unit vectors, so a positive J favours parallel spins. There are 5 couplings, out to 7.2 Å, which take in those of longer bonds. Of the couplings, 2 are too small to tell from none, and taken as none. The fit misses the energies by 0.17 meV per spin, where those energies span 25 meV per spin. The spins are Cm 7.0 μB, by the orders' net moments. Spin–orbit coupling is left out, and the functional describes the f moments of Cm badly, so what follows may be far from the truth.", "The chief couplings in meV, each with the first atom's number of such neighbours and how their spins lie: Cm–Cm −6.11 (4 at 3.68 Å, opposed), −3.00 (4 at 4.00 Å, parallel), −0.15 (4 at 7.19 Å, opposed).", "All of one atom's couplings add up to: Cm +13.0 meV. In such a sum each counts as positive where it favours this order. In the model, parallel spins lie 25 meV per spin above this order, with the structure held.", "In the model this order is stable against every small turn, so no spiral, canting or other order lies lower.", "In a classical Monte Carlo (UppASD) it orders at 12 K, against 50 K in mean field. Couplings that oppose this order cancel 48% of those that favour it. The Monte Carlo's figure is sensitive to errors in that share. The Curie–Weiss temperature is −143 K for these classical spins.", "Magnons, by UppASD's linear spin-wave theory without anisotropy: their band is 3.7 meV wide, and long waves travel at 1.5 km/s in the fastest direction and 0.44 in the slowest."]}, "run_times": {"this_property": ["r²SCAN single point, 14 runs (spin-polarised): from 22 s (8 atoms, 64 k-points) to 2.9 min (32 atoms, 16 k-points) on 4 vCPUs (Intel Xeon), summing to 17 min.", "UppASD, classical Heisenberg Monte Carlo temperature scan with the model's ground state and spin waves (2 spins and 12 couplings per cell, supercells of some thousands of spins): 16 s on 16 vCPUs (Intel Xeon).", "Together these used 73 vCPU-minutes."]}}